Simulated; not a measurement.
{"formula": "TiB2", "space_group": "P6/mmm", "property": "relaxed structure and ground state", "method": {"name": "r²SCAN0", "program": "dft", "in_general": "The crystal is relaxed with density functional theory in a plane-wave PAW code, using r²SCAN0, a hybrid of r²SCAN with a quarter of exact exchange, with spin. DFT starts from a learned potential's guess (PET-MAD or PET-OMat) where that lies near the starting structure, and from the starting structure too where the guess goes far. A few collinear magnetic orders are tried wherever a moment survives, and the relaxation keeps the starting symmetry unless such an order lowers it. All this is at 0 K, for perfectly ordered crystals, without zero-point energy, spin–orbit coupling, a Hubbard U or long-range dispersion forces. Here r²SCAN relaxes each crystal first and searches its magnetic orders. r²SCAN0 then relaxes it again on a coarser k-mesh, and its energy is corrected to the usual mesh by the change that r²SCAN shows between the two. In HSE06, where we tested it, that leaves an error of about 2 meV per atom in an insulator, and up to 20 in a metal. Where both functionals give a crystal no moments and a gap of over 0.15 eV, and r²SCAN shows that the coarser mesh displaces its structure, that is corrected in the same way."}, "notes": ["r²SCAN0 began from r²SCAN's result, and ran on a coarser k-mesh. Its energy is corrected to the usual mesh by the change that r²SCAN shows between the two, which in a metal leaves it uncertain by 5 to 20 meV per atom."], "values": {"volume_Å3_per_atom": 8.36, "density_g_per_cm3": 4.6, "formation_energy_eV_per_atom": -1.16, "band_gap_eV": 0.0, "magnetic_order": "none"}, "structure": {"cell": {"a": 3.01, "c": 3.199}, "sites": [["Ti", "1a", 0, 0, 0], ["B", "2d", "1/3", "2/3", 0.5]], "relaxed_in": "r²SCAN0", "starting_structure": "a measured one from the Crystallography Open Database", "before_relaxation": {"space_group": "P6/mmm", "cell": {"a": 3.029, "c": 3.228}, "sites": [["Ti", "1a", 0, 0, 0], ["B", "2d", "1/3", "2/3", 0.5]]}}, "measured": ["Measured at an unlisted temperature: a = 3.029 Å and c = 3.228 Å (Möhr et al., Zeitschrift für anorganische und allgemeine Chemie, 1996; COD 2002799). The relaxed volume is 2.1% smaller."], "notes_on_the_results": {"notes": ["Relaxed TiB₂: space group P6/mmm, 3 atoms in the primitive cell, 8.36 Å³ per atom, 4.60 g/cm³", "Neighbours: Ti has 12 B at 2.36 Å and 8 Ti (6 at 3.01 and 2 at 3.20 Å). B has 3 B at 1.74 Å and 6 Ti at 2.36 Å.", "Formation energy: −1.160 eV per atom, from ω-Ti (space group P6/mmm, ferrimagnetic in the lowest state that our search found in r²SCAN0, unlike the real metal; r²SCAN0 puts this form 99 meV per atom lower than hcp Ti) and α-rhombohedral B (space group R-3m).", "Magnetism: no moments. No lower state with moments came from a search in r²SCAN, or from a start with high spins in r²SCAN0.", "r²SCAN had relaxed the crystal to 8.51 Å³ per atom.", "Band gap (r²SCAN0): none, so it is a metal."]}, "run_times": {"this_calculation": ["r²SCAN single point, 6 runs (3 atoms): from 1 s (10×10×10 k-mesh) to 12 s (1,584 k-points, spin-polarised, light settings) on 4 vCPUs, summing to 28 s.", "r²SCAN relaxation, 2 runs (3 atoms, 5 steps): 14 s (12×12×12 k-mesh) and 18 s (10,164 k-points) on 4 vCPUs.", "r²SCAN0 single point, 3 runs (3 atoms, 10×10×10 k-mesh): from 17 s to 77 s (spin-polarised) on 16 vCPUs (AMD EPYC), summing to 2.4 min.", "r²SCAN0 relaxation (3 atoms, 10×10×10 k-mesh, 5 steps): 83 s on 16 vCPUs (AMD EPYC).", "Together these used 65 vCPU-minutes."]}}